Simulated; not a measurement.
{"formula": "C12H24CoN18O10", "space_group": "P-1", "property": "effective masses", "method": {"name": "r²SCAN+rVV10 without spin–orbit coupling or phonons, as the bare bands' conductivity masses, averaged over each edge's carriers at 300 K", "program": "The DFT code and BoltzTraP2 26.3.1"}, "notes": ["A carrier's mass is the harmonic mean over directions.", "The distance to the next band is the least at one k-point, among the states within 0.1 eV of the edge.", "A density-of-states mass is that of one band with both spins which would hold as many carriers.", "The moments are held in their order, which a real crystal may have lost at 300 K. Another order, even of nearly the same energy, can halve or double a heavy mass.", "Values are capped at 50 mₑ. A heavier mass is only rough, and the interpolation's noise can make it far too light.", "Coordinates of k are in the reciprocal axes of the conventional cell.", "The remaining notes are on the crystal's structure and ground state.", "Without a U, the gap in r²SCAN+rVV10 of a compound with moments on an open d shell can be several times too narrow.", "r²SCAN+rVV10 can choose the wrong magnetic order, or give one to a crystal that really has none."], "caution": "Some of these results are doubtful; see the notes after them.", "structure": {"cell": {"a": 6.59, "b": 6.572, "c": 15.472, "alpha": 90.91, "beta": 94.13, "gamma": 111.18}, "sites": [["Co", "1a", 0, 0, 0], ["C", "2i", 0.0069, 0.2365, 0.4777], ["C", "2i", 0.0381, 0.9065, 0.6674], ["C", "2i", 0.1226, 0.0381, 0.8059], ["C", "2i", 0.2617, 0.8033, 0.4319], ["C", "2i", 0.3055, 0.299, 0.3906], ["C", "2i", 0.3883, 0.59, 0.6826], ["O", "2i", 0.1247, 0.5018, 0.1868], ["O", "2i", 0.1973, 0.322, 0.0447], ["O", "2i", 0.2643, 0.9149, 0.0285], ["O", "2i", 0.3691, 0.6312, 0.9289], ["O", "2i", 0.3711, 0.9392, 0.2056], ["N", "2i", 0.0564, 0.7281, 0.4467], ["N", "2i", 0.0876, 0.0603, 0.8773], ["N", "2i", 0.1232, 0.8786, 0.5911], ["N", "2i", 0.1766, 0.1781, 0.3243], ["N", "2i", 0.1857, 0.0199, 0.7294], ["N", "2i", 0.223, 0.3219, 0.4677], ["N", "2i", 0.2879, 0.5748, 0.7428], ["N", "2i", 0.4395, 0.8616, 0.411], ["N", "2i", 0.4809, 0.5946, 0.6106], ["H", "2i", -0.0156, 0.4763, 0.2095], ["H", "2i", 0.1578, 0.3898, 0.0958], ["H", "2i", 0.207, 0.6586, 0.1965], ["H", "2i", 0.2321, 0.428, 0.9986], ["H", "2i", 0.2906, 0.9628, 0.5875], ["H", "2i", 0.3296, 0.6086, 0.8666], ["H", "2i", 0.3089, 0.0311, 0.2359], ["H", "2i", 0.3238, 0.4174, 0.5197], ["H", "2i", 0.3125, 0.8217, -0.0088], ["H", "2i", 0.3222, 0.919, 0.0886], ["H", "2i", 0.5089, 0.9585, 0.2387], ["H", "2i", 0.4726, 0.3366, 0.0647]], "relaxed_in": "r²SCAN+rVV10", "starting_structure": "a measured one from the Crystallography Open Database"}, "values": {"electron_mass_mₑ": 33, "electron_masses_by_direction_mₑ": {"at 12° from the normal to the ab plane": 22, "at 4° from a": 24, "at 14° from the normal to the ac plane": "over 50"}, "electron_density_of_states_mass_mₑ": 8.4, "effective_density_of_conduction_states_at_300_K_per_cm3": 6.1e+20, "conduction_bottom_at": "zone-boundary point k = (0, 0.5, 0)", "distance_to_the_next_conduction_band_of_its_spin_eV": 0.1, "distance_to_the_conduction_bottom_of_the_other_spin_eV": 0.14, "hole_mass_mₑ": "over 50", "hole_masses_by_direction_mₑ": {"at 12° from the normal to the ab plane": "over 50", "at 8° from a": "over 50", "at 15° from the normal to the ac plane": "over 50"}, "hole_density_of_states_mass_mₑ": 15, "effective_density_of_valence_states_at_300_K_per_cm3": 1.5e+21, "valence_top_at": "zone-boundary point k = (0.5, 0, −0.5)", "distance_to_the_next_valence_band_of_its_spin_eV": 0.02, "distance_to_the_valence_top_of_the_other_spin_eV": 0.67}, "ground_state": {"method": "r²SCAN+rVV10", "program": "dft", "energy_above_hull_meV_per_atom": 145, "magnetic_order": "ferromagnetic", "kind_of_order_is_decided_in_this_method": false}, "notes_on_the_results": {"notes": ["Electrons, whose edge lies at the zone-boundary point k = (0, 0.5, 0): 21.7 mₑ at 12° from the normal to the ab plane, 24.5 at 4° from a and 290 at 14° from the normal to the ac plane, with a harmonic mean of 33.2. Their density-of-states mass, that of one band with both spins which would hold as many carriers as all their valleys do, is 8.36 mₑ. At the edge's own wavevector, the next band of its spin lies 0.17 eV higher. Among the states within 0.1 eV of the edge, that vertical distance falls to about 0.10 eV. The other spin's edge lies about 0.14 eV higher.", "Holes, whose edge lies at the zone-boundary point k = (0.5, 0, −0.5): 240 mₑ at 12° from the normal to the ab plane, 530 at 8° from a and 790 at 15° from the normal to the ac plane, with a harmonic mean of 410. Their density-of-states mass, that of one band with both spins which would hold as many carriers as all their valleys do, is 15.1 mₑ. At the edge's own wavevector, the next band of its spin lies 0.05 eV lower. Among the states within 0.1 eV of the edge, that vertical distance falls to about 0.02 eV. The other spin's edge lies about 0.67 eV lower.", "HSE06 puts the conduction bottom near k = (0.17, −0.5, 0), so the electrons' masses may differ from these.", "The gap of these bands, 1.83 eV, is well under HSE06's, 3.67, but HSE06 can overstate the gaps of such compounds, so either may be the nearer.", "The remaining notes are on the crystal's structure and ground state.", "Its volume ends 7% smaller than in the measured structure from which it began. The calculation leaves out thermal and zero-point expansion.", "The magnetic order is undecided, since the lowest states are too close to rank with confidence."], "on_the_method": {"known_error": "We have no test on magnets or on crystals of molecules or on bands as narrow as its electrons' and holes', whose masses depend strongly on the functional, and whose real carriers often hop as small polarons."}}, "run_times": {"this_property": ["r²SCAN+rVV10 single point with band energies, 5 runs (65 atoms, 72 k-points, spin-polarised): from 1.7 min (bands at 1 k-point) to 9.7 min (bands at 320 k-points) on 16 vCPUs, summing to 23 min.", "BoltzTraP2, band interpolation and Boltzmann transport (65 atoms, 9 bands, 209 irreducible k-points): 3 s on 4 vCPUs (AMD EPYC).", "Together these used 6.1 vCPU-hours."]}}